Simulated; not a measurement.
{"material": "monolayer PtSe₂ on NiSi₂(111)", "family": "contacts to monolayer semiconductors", "design": {"channel": "PtSe2", "contact": "NiSi2", "face": null}, "system": "monolayer PtSe₂ on NiSi₂(111)", "channel": "PtSe₂", "contact": "NiSi₂", "contact_structure": "fluorite", "contact_face": "(111)", "method": "One unstrained sheet on a slab of the contact, relaxed in r²SCAN+rVV10 by our DFT code, with 0.1 eV of Gaussian smearing, from a structure that the learned potential PET-MAD had chosen and relaxed. The free sheet's HSE06 band edges, with spin–orbit shifts from r²SCAN in VASP, are placed by the electrostatic potential at the sheet's innermost atoms. The values are the cells' weighted mean.", "check_against_measurements": {"summary": "Against published spectra of 18 monolayers on clean conductors (such as those of Bruix et al.), hole barriers were 0.20 eV off (root mean square, and 0.64 at worst), and the change from one channel to another 0.13 eV off, while three monolayer transistors' electron barriers (Xing et al. and Liu et al.) were 0.16 to 0.63 eV under the calculated ones. The change from one contact to another is much less sure: in those spectra it was 0.23 eV off, no better than predicting no change (0.20), and in devices, mostly of thicker flakes that were calculated as one sheet, it was 0.34 eV off against 0.42, a gain that rests on one laboratory's series, with only 5 of 14 large calculated changes measured at half their size or more. One more measured contact gave no result, as its relaxation didn't settle. A later comparison, with one spectrum each of MoSSe, WSSe, PtTe₂, phosphorene, arsenene and PbI₂ (such as that of Sakano et al.), was worse: their hole barriers were 0.38 eV off (0.73 for phosphorene), and a change of channel 0.41 eV, against 0.73 for predicting none. Beyond those, only the dichalcogenides of Mo and W, PtSe₂, InSe and GaSe were compared. The other properties, the metallic compounds and most of the other contacts weren't.", "properties": {"electron barrier": {"bar": "missed, with an error of 0.23 eV in a change of contact in spectra, against 0.20 for predicting no change, though it met the bar in devices and, over all the spectra, for a change of channel", "least_change_taken_as_resolved": "0.45 eV"}, "hole barrier": {"bar": "missed, with an error of 0.23 eV in a change of contact in spectra, against 0.20 for predicting no change, though it met the bar in devices and, over all the spectra, for a change of channel", "least_change_taken_as_resolved": "0.45 eV"}}, "failed": {"a barrier's change between two contacts, against spectra": "an error in a change of 0.23 eV, against a bar of 0.40 and 0.20 for predicting no change, though it beat that against devices"}}, "limits": "This is an ideal, clean and static contact to an undoped sheet, unlike a metal that is evaporated straight onto one. The free sheet's edges are moved rigidly, which leaves out the contact's screening of the gap and the mixing of their states. Barriers read from transistors can be far lower. Only pure Fe, Co and Ni have spin, and no charge density wave is looked for, though a contact's free top layer can relax into one. The sheet can shift one thin slab's work function by up to about 0.3 eV.", "caution": "Some of these results are doubtful; see the notes after them.", "definitions": "The electron barrier is the sheet's conduction edge less the Fermi level, and the hole barrier the Fermi level less its valence edge. The spacing is between the two facing planes of atoms. The work of separation parts the two without letting either relax.", "free_sheet": {"structure": "1T", "lattice_A": [3.684, 3.684], "ionisation_energy_eV": 5.874, "electron_affinity_eV": 4.133}, "values": {"electron_barrier_eV": 0.63, "hole_barrier_eV": 1.111, "work_function_of_slab_underside_eV": 4.518, "vacuum_level_change_on_adding_sheet_eV": 0.116, "rigid_work_of_separation_J_per_m2": 0.845, "spacing_between_outer_planes_A": 2.473}, "cells": [{"contact_thickness": "9 planes", "contact_strains": [-0.0307, -0.0307], "area_A2": 11.76, "weight": 0.5, "values": {"electron_barrier_eV": 0.621, "hole_barrier_eV": 1.12, "work_function_of_slab_underside_eV": 4.517, "vacuum_level_change_on_adding_sheet_eV": 0.11, "rigid_work_of_separation_J_per_m2": 0.862, "spacing_between_outer_planes_A": 2.473}, "largest_force_eV_per_A": 0.032, "structure_from_learned_potential": {"cell_A": [[3.684, 0.0, 0.0], [-1.842, 3.191, 0.0], [0.0, 0.0, 27.035]], "symbols": ["Pt", "Se", "Se", "Si", "Ni", "Si", "Si", "Ni", "Si", "Si", "Ni", "Si"], "positions_A": [[0.012, 2.124, 18.666], [0.012, 4.25, 20.035], [1.851, 3.189, 17.355], [0.001, -0.001, 14.938], [0.001, 2.124, 14.08], [1.844, 1.061, 13.332], [0.0, 2.127, 11.786], [1.842, 1.064, 10.948], [0.0, 0.0, 10.125], [1.842, 1.064, 8.586], [0.0, 0.0, 7.797], [0.0, 2.127, 7.0]]}, "structure_after_dft": {"cell_A": [[3.684, 0.0, 0.0], [-1.842, 3.191, 0.0], [0.0, 0.0, 27.035]], "symbols": ["Pt", "Se", "Se", "Si", "Ni", "Si", "Si", "Ni", "Si", "Si", "Ni", "Si"], "positions_A": [[0.002, 2.125, 18.662], [0.002, 4.252, 20.028], [1.844, 3.189, 17.343], [-0.001, -0.002, 14.87], [-0.001, 2.125, 14.061], [1.841, 1.062, 13.322], [0.0, 2.127, 11.777], [1.842, 1.064, 10.936], [0.0, 0.0, 10.138], [1.842, 1.064, 8.589], [0.0, 0.0, 7.825], [0.0, 2.127, 7.102]]}}, {"contact_thickness": "12 planes", "contact_strains": [-0.0307, -0.0307], "area_A2": 11.76, "weight": 0.5, "values": {"electron_barrier_eV": 0.639, "hole_barrier_eV": 1.102, "work_function_of_slab_underside_eV": 4.519, "vacuum_level_change_on_adding_sheet_eV": 0.122, "rigid_work_of_separation_J_per_m2": 0.827, "spacing_between_outer_planes_A": 2.474}, "largest_force_eV_per_A": 0.021, "structure_from_learned_potential": {"cell_A": [[3.684, 0.0, 0.0], [-1.842, 3.191, 0.0], [0.0, 0.0, 30.212]], "symbols": ["Pt", "Se", "Se", "Si", "Ni", "Si", "Si", "Ni", "Si", "Si", "Ni", "Si", "Si", "Ni", "Si"], "positions_A": [[3.695, 2.124, 21.843], [3.694, 4.252, 23.212], [5.535, 3.19, 20.531], [0.0, -0.002, 18.116], [-0.0, 2.123, 17.253], [1.843, 1.06, 16.508], [0.0, 2.127, 14.967], [1.842, 1.064, 14.11], [0.0, 0.0, 13.308], [1.842, 1.064, 11.784], [0.0, 0.0, 10.97], [0.0, 2.127, 10.12], [3.684, 0.0, 8.59], [0.0, 2.127, 7.809], [1.842, 1.064, 7.0]]}, "structure_after_dft": {"cell_A": [[3.684, 0.0, 0.0], [-1.842, 3.191, 0.0], [0.0, 0.0, 30.212]], "symbols": ["Pt", "Se", "Se", "Si", "Ni", "Si", "Si", "Ni", "Si", "Si", "Ni", "Si", "Si", "Ni", "Si"], "positions_A": [[3.687, 2.126, 21.847], [3.687, 4.253, 23.213], [5.529, 3.19, 20.527], [-0.0, -0.001, 18.053], [-0.0, 2.126, 17.235], [1.842, 1.062, 16.494], [0.0, 2.127, 14.957], [1.842, 1.064, 14.101], [0.0, 0.0, 13.297], [1.842, 1.064, 11.78], [0.0, 0.0, 10.953], [0.0, 2.127, 10.129], [3.684, 0.0, 8.591], [0.0, 2.127, 7.832], [1.842, 1.064, 7.086]]}}], "notes_on_the_results": {"known_limit": "For monolayer PtSe₂ on NiSi₂(111), the barriers depend on where in the sheet its HSE06 edges are lined up. If r²SCAN+rVV10's potential is read at the face that is away from the contact, in place of the innermost atoms, the electron barrier is about 0.20 eV lower, and the hole barrier as much higher, which is 12% of the sheet's gap. Which reading is the better is untested here, so that is an uncertainty, and not a correction. Both come from the same runs of our DFT code, and differ because the contact doesn't shift the potential evenly through the sheet."}, "run_times": ["starting structure from the learned potential PET-MAD, 2 runs (12 to 15 atoms): 28 to 30 s each on 16 vCPUs (AMD EPYC).", "r²SCAN+rVV10 relaxation in our DFT code, 2 runs (12 to 15 atoms): 22 to 46 s each on 16 vCPUs (AMD EPYC).", "r²SCAN+rVV10 single point in our DFT code, 2 runs (12 to 15 atoms): 23 to 31 s each on 16 vCPUs (AMD EPYC).", "r²SCAN+rVV10 single points on the whole and its two parts in our DFT code, 2 runs (12 to 15 atoms): 23 to 31 s each on 16 vCPUs (AMD EPYC)."]}